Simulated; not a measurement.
{"formula": "In3GaO6", "space_group": "R-3", "property": "point defect", "of": {"defect": "N on O's site", "site": ["O", "18f", 0.0241, 0.2036, 0.4026]}, "method": {"name": "r²SCAN supercell at one k-point, searched from several starting structures in PBEsol, relaxed in VASP, given its energies by single points in our DFT code, corrected for its size, and set against HSE06's band edges", "program": "VASP 6.6.1 for the supercells' structures, with our DFT code for their energies, our DFT code for the band edges and the permittivity, and pydefect 0.10.1 for the correction", "known_error": "Twenty-four acceptors' levels were 0.26 eV from measured ones on average, and mostly too deep; formation energies were 0.5 eV off for Schottky and Frenkel pairs, nearly all in halides, and a like calculation of neutral oxygen vacancies was 0.8 eV off. All those tests but the oxygen vacancies' had VASP's energies for the supercells, and not our DFT code's. The cells weren't relaxed again in our DFT code, which would usually change the energies only slightly. A capture's relaxation and emission peak are more sensitive to that."}, "notes": ["No charge more positive than +3 was calculated, though it may reach one, so a level may be missing, and the formation energy too high. Only the nearest neighbours are listed, so longer bonds may be left out. HSE06 often makes so wide a gap too narrow, by a few tenths of an eV or, in the widest, by over 2 eV, so levels may lie further from one edge or both than is given, and one just inside the true gap may be missed. The edges' error also passes into the formation energies of charged states, and of those with a shallow or localised carrier.", "The remaining notes are on the crystal's structure and ground state.", "The gap of an oxide of Zn, Cd, In or tetravalent Sn in r²SCAN is often half the real one."], "structure": {"cell": {"a": 8.94, "c": 10.578}, "sites": [["In", "18f", 0.0426, 0.2667, 0.2067], ["Ga", "3a", 0, 0, 0], ["Ga", "3b", 0, 0, 0.5], ["O", "18f", 0.0241, 0.2036, 0.4026], ["O", "18f", 0.0268, 0.185, 0.883]], "relaxed_in": "r²SCAN", "starting_structure": "a calculated one from the Alexandria database"}, "values": {"host_band_gap_eV": 3.0, "stable_charges": null, "transition_levels": [{"charges": "+3/0", "above_valence_band_eV": null, "below_conduction_band_eV": null}, {"charges": "0/-1", "above_valence_band_eV": 2.02, "below_conduction_band_eV": 0.97}], "formation_energy_with_fermi_level_at_valence_band_top_eV": {"+3": null, "0": 3.02, "-1": 5.04}, "formation_energy_with_fermi_level_in_mid_gap_eV": 3.02, "growth_for_these_energies": {"favours_the_defect": "most", "chemical_potentials_from_elements_at_0_K_eV": {"N": -1.03, "O": -3.07}, "in_equilibrium_with": ["the phases into which the crystal would decompose, in its place", "N₂ gas at 1000 K and 1 bar", "solid InGaO₃ from the Materials Project", "solid InO from Alexandria"]}, "unpaired_electrons": {"+3": null, "0": 1, "-1": 0}, "capture_of_a_carrier": {"charge_before": -1, "captures": "hole", "zero_phonon_line_eV": 2.02, "relaxation_energy_eV": null, "mean_phonon_energy_meV": null, "huang_rhys_factor": null, "classical_barrier_to_nonradiative_capture_eV": null, "emission_peak_if_radiative_eV": null, "emission_width_at_300_K_eV": null}}, "ground_state": {"method": "r²SCAN", "program": "our DFT code", "energy_above_hull_meV_per_atom": 20, "magnetic_order": "none"}, "notes_on_the_results": {"notes": ["Charges from +3 to −1 were calculated, in a supercell of 80 atoms whose images lie 10.6 Å apart. There, at one mean-value k-point, away from Γ, VASP relaxed 18 defect structures with PBEsol, and then, with r²SCAN, the best at each charge that the defect held. A relaxation stops, often at its first step in the second functional, once it is predicted to gain under 4 meV more in the first or 8 meV in the second, and that gain is counted. One that runs out of steps may have up to 50 meV left. The size correction (after Kumagai and Oba) uses a static permittivity of 10.4 to 11.8 by axis. Of two sites it is on the one that is lowest at a charge of −1, by 0.05 eV in PBEsol. Its other charges were started only there, and on another site its levels may differ.", "Aligned by the mean electrostatic potential, HSE06's valence-band top lies 0.74 eV below r²SCAN's, and its conduction-band bottom 0.22 eV above r²SCAN's, whose gap is 2.03 eV with the supercell's settings. Unless it is said below, a deep level stays put while those edges move, so its depth changes by that edge's shift.", "The formation energies and levels are from single points in our DFT code with r²SCAN, at the same k-point, on the structures that VASP relaxed: the perfect cell's and the defect's at charges of +3, +2, +1, 0 and −1. The elements' energies are our DFT code's too, as the chemical potentials are. The structures, the spins, the orbitals that decide which states count and the relaxation that follows a capture are VASP's. So are r²SCAN's own gap and band edges above, and the energy by which the perfect crystal traps a carrier, which therefore compares only roughly with the energies here.", "A charge between +3 and 0 may be stable too.", "At a charge of −1, it has 1 Ga at 1.95 Å and 3 In at 2.09 to 2.17 Å, where O had 1 Ga at 2.01 Å and 3 In at 2.13 to 2.25 Å. At a charge of 0, with one unpaired electron and 65% of the atoms' spin on one N, it has 1 Ga at 2.00 Å and 3 In at 2.15 to 2.36 Å, where O had 1 Ga at 2.01 Å and 3 In at 2.13 to 2.25 Å. At a charge of +3, it has 2 O at 1.45 to 1.51 Å, 1 Ga at 1.91 Å and 1 In at 2.22 Å, where O had 1 Ga at 2.01 Å and 3 In at 2.13 to 2.25 Å (of which 2 In are now 2.88 to 4.01 Å away), and lies 1.6 Å off the site.", "These energies put the crystal 20 meV per atom above its competing phases of other formulas, which is within the functional's error, so it is taken as level with them, which narrows the chemical potentials' range or fixes them.", "At a charge of −1 the defect can capture a hole from the valence-band top, which frees 2.02 eV. The energy that the atoms then give to phonons is uncertain, since before they move the captured carrier may lie partly in a band, so it isn't given, and nor is what follows from it. Any error in HSE06's gap passes into these energies. The hole is taken from its band's edge, though by this method it first traps itself in this crystal, by 0.37 eV, which would lower the zero-phonon line by as much.", "This method gives each carrier all of its band edge's move from r²SCAN to HSE06, or none of it, though a carrier may really take a part. Carriers that several atoms near the defect share are given none, which may leave the calculated state too low at a charge of +2 and +1. So the energy at a charge of +2 or +1 turns on that, and isn't settled.", "N₂ and O₂ are taken as no richer than at 1000 K and 1 bar, and all else is at 0 K. With the Fermi level near enough to the valence-band top its energy is below zero, so it would form until it had pushed the Fermi level back.", "With two or more holes, this defect may have a lower structure than the search found, since the atoms around it can then bond or move in more ways than were tried. So the values that this is likeliest to change aren't given, and the others are for the structures that were found."]}, "run_times": {"this_property": ["Our DFT code, r²SCAN single point, 7 runs: from 14 s (20 atoms, 54 k-points) to 1.7 min (80 atoms, 1 k-point, spin-polarised, charged cell) on 4 vCPUs (Intel Xeon), summing to 8.1 min.", "Our DFT code, HSE06 single point with band energies (20 atoms, 54 k-points, bands at 2 k-points): 84 s on 16 vCPUs (AMD EPYC).", "Our DFT code, r²SCAN single point with band energies (20 atoms, 81 k-points, bands at 4 k-points): 14 s on 4 vCPUs (AMD EPYC).", "Our DFT code, r²SCAN DFPT Γ-point phonons, permittivity and Born charges with their ground state (20 atoms, 54 k-points, further k-points of its own for the field's response): 79 s on 16 vCPUs (AMD EPYC).", "pydefect, finite-size charge corrections, 21 runs: 2 to 3 s each on 4 vCPUs (AMD EPYC), summing to 49 s.", "Its runs, timed or not, include those on the perfect crystal, and any on an element, but not those behind its hull of competing phases."]}}